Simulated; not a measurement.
{"formula": "Rb2CeSb2O6", "space_group": "C2/m", "property": "Mössbauer parameters", "of": {"nucleus": "121Sb"}, "method": {"name": "r²SCAN+rVV10", "program": "dft", "known_error": "In our tests its isomer shifts missed 16 measured ones by 0.5 mm/s on average, and its quadrupole couplings missed 83 measured ones of various elements, three of them Sb's, by 10% in the median."}, "notes": ["The parameters are for atoms at rest. Velocities are for the γ ray of 37.13 keV. The coupling is eQVzz, for the ground level's tabulated quadrupole moment Q of −543 mb (Stone, IAEA, INDC(NDS)-0833, 2021).", "The isomer shift is against InSb, from the density at the nucleus by a straight line that is fitted to the measured shifts of 16 sites. In our tests that line put InSb itself at +0.47 mm/s, and not at zero. How well it ranks similar crystals hasn't been tested.", "Spin–orbit coupling is left out, which can move the gradients at and beside Ce and Sb. In our tests it moved some heavy elements' by next to nothing, and Bi's in Bi₂Se₃ by over half.", "The remaining notes are on the crystal's structure and ground state.", "The gap in r²SCAN+rVV10 is typically 20 to 30% too narrow, by our tests."], "structure": {"cell": {"a": 10.606, "b": 6.119, "c": 7.372, "beta": 93.78}, "sites": [["Rb", "4i", 0.3252, 0, 0.8282], ["Ce", "2a", 0, 0, 0], ["Sb", "4i", 0.3472, 0, 0.3044], ["O", "4i", 0.1841, 0, 0.1682], ["O", "8j", 0.0798, 0.2643, 0.8298]], "relaxed_in": "r²SCAN+rVV10", "starting_structure": "a calculated one from the Alexandria database"}, "values": {"sites": {"Sb": {"isomer_shift_mm_per_s": -0.34, "quadrupole_coupling_mm_per_s": 14.22, "Vzz_1e21_V_per_m2": -32.4, "asymmetry": 0.01, "Vzz_axis": "along c"}}}, "ground_state": {"method": "r²SCAN+rVV10", "program": "dft", "energy_above_hull_meV_per_atom": 69, "magnetic_order": "none"}, "notes_on_the_results": {"notes": ["By Löwdin's projections, Sb's valence shell holds 1.55 s and 2.13 p electrons, of which the p orbital along the axis of Vzz holds 0.99 electrons, and the two across it 0.57 each on average. These counts move charge from anions to cations, so they compare only between sites with like neighbours, and to about 0.03 electron. In our tests such counts followed large changes of a gradient, but not always those of about 10%. In a few test crystals an s electron was worth about −19 mm/s of shift, and a p electron +1."]}, "run_times": {"this_property": ["r²SCAN+rVV10 single point with electric field gradients (11 atoms, 180 k-points): 13 s on 16 vCPUs (Intel Xeon).", "r²SCAN+rVV10 single point (11 atoms, 180 k-points): 19 s on 16 vCPUs (Intel Xeon).", "Together these used 8.5 vCPU-minutes."]}}